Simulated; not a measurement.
{"formula": "La4Ru2Au", "space_group": "Cc", "property": "Bader charges", "method": {"name": "r²SCAN, with Bader's analysis of the density", "program": "our DFT code", "known_error": "In our tests on over 100 crystals, our DFT code's and VASP's mean charges of an element differed by 0.01 e in the median, and by about 0.3 e at most, in perchlorates, where our DFT code's match a calculation with all the electrons."}, "notes": ["Sites are numbered by element in the order of the structure's list, and are given only where an element's atoms differ by 0.05 e or more.", "A Bader charge is not an oxidation state: in a salt it's usually smaller, and in an alloy it also counts how the atoms share the space.", "Our own script averages the atoms' charges, and gives any maximum of the density on a bond between two like atoms of a non-metal or metalloid to those atoms.", "Electrons between the atoms, as in an electride, count as an atom's unless the density has a maximum there.", "The values leave out spin–orbit coupling."], "structure": {"cell": {"a": 9.089, "b": 14.704, "c": 7.378, "beta": 129.4}, "sites": [["La", "4a", 0, 0.0371, 0], ["La", "4a", 0.0267, 0.4839, 0.8468], ["La", "4a", 0.0582, 0.2792, 0.1628], ["La", "4a", 0.199, 0.1822, 0.7979], ["Ru", "4a", 0.2947, 0.0845, 0.4787], ["Ru", "4a", 0.3731, 0.3481, 0.1614], ["Au", "4a", 0.2924, 0.3661, 0.7078]], "relaxed_in": "r²SCAN", "starting_structure": "a calculated one from the Alexandria database"}, "values": {"mean_charges_e": {"La": 1.15, "Ru": -1.6, "Au": -1.4}, "charges_of_unlike_sites_e": {"La1": 1.12, "La2": 1.08, "La3": 1.22, "La4": 1.17, "Ru1": -1.7, "Ru2": -1.5}, "mean_basin_volumes_Å3": {"La": 24.7, "Ru": 29.5, "Au": 32.6}}, "ground_state": {"method": "r²SCAN", "program": "our DFT code", "energy_above_hull_meV_per_atom": 35, "magnetic_order": "none"}, "run_times": {"this_property": ["Our DFT code, r²SCAN single point with Bader charges (14 atoms, 245 k-points): 25 s on 16 vCPUs (AMD EPYC)."]}}